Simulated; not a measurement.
{"material": "amorphous SiO₂/largely crystalline HfO₂ with an oxide layer of 50% La and 50% Th", "family": "dipole layers between amorphous silica and largely crystalline hafnia", "design": {"dopant": "Th", "codopant": "La", "share": 50}, "added_cations_1e14_per_cm2": {"La": 3.63, "Th": 3.63}, "method": "Learned potentials made this structure. NEP89 quenched the two films, and PET-MAD relaxed them, and then, with every mass set to 25 u, melted the middle of the stack at 5000 K, held it at 3200 K for 4.5 ps, cooled it to 1400 K in 9 ps and then to 100 K, and relaxed it. r²SCAN at 500 eV (PAW, Γ point, dipole correction) then relaxed it for up to 12 steps, towards 0.12 eV/Å. Atoms tagged 0 stayed where the potentials put them, and those tagged 2 moved as one body. The undoped stacks' and crystalline oxides' values were calculated beforehand in the DFT code, with the same PAW files. A threshold shift is the vacuum step of a blank, which is the same stack with a layer of HfO₂, less this stack's.", "check_against_measurements": "This method missed its check: for six elements, differences between mean shifts were 0.32 V off, where 0.25 was allowed and predicting no change gives 0.44. That supports a large change's direction, and not its size. The other quantities are unchecked. No measured shift was compared for Th.", "limits": "There is no silicon channel, gate metal or fixed charge, and the layer was put at the interface by hand. The potentials have no explicit long-range electrostatics. PET-MAD's energies favour large dipoles more than r²SCAN's do, so it probably exaggerates differences between layers. The slab's free faces can set its gap. The melt's height is fixed by an assumed volume for each oxide, which the added thickness mostly repeats.", "note": "This is one small glass. Its step scatters from glass to glass by 0.6 to 1.2 V, depending on the layer, so only the mean of many is a prediction. A state's shares are as the DFT code divides it among the atoms, and another division would give other shares.", "zero_of_the_shifts": "The blank only adds HfO₂ to HfO₂, which should shift nothing, yet its vacuum step lies 0.26 ± 0.05 V from that of the stack with no layer, for an unknown cause. So the zero of these shifts is unsure by about that much, and those from the blank were mostly more negative than the measured ones.", "threshold_shift_of_all_cells_V": {"mean": -0.472, "standard_error": 0.069, "cells": 128, "mean_from_the_stack_with_no_layer": -0.207}, "r2SCAN": {"vacuum_step_hafnia_less_silica_eV": -0.246, "slab_gap_eV": 3.734, "highest_filled_state_shares": {"O": 0.96, "Si": 0.0, "Hf": 0.04, "La": 0.0, "Th": 0.0}, "lowest_empty_state_shares": {"O": 0.38, "Si": 0.01, "Hf": 0.49, "La": 0.1, "Th": 0.03}, "threshold_shift_V": -1.106, "largest_force_left_eV_per_angstrom": 0.162, "dopants": {"La": {"effective_coordination_number": 5.99, "oxygen_bond_angstrom": 2.452, "share_of_its_oxygens_on_Si": 0.48, "share_of_its_oxygens_on_Hf": 0.48}, "Th": {"effective_coordination_number": 5.7, "oxygen_bond_angstrom": 2.362, "share_of_its_oxygens_on_Si": 0.4, "share_of_its_oxygens_on_Hf": 0.6}}, "Si_O_Si_bridges": 41, "oxygens_on_one_Si": 14, "O_O_bonds": 0}, "structure_from_the_learned_potentials": {"cell_angstrom": [10.5, 10.5, 29.0], "elements": "O O O O Si O O Si O Si O Si O O O O O Si Si O O Si Si Si O Si O O O Si O O O Si Si O O O Si O Si O O Si O Si O O Si O O O O O Si O O O O O O Si O Si Si O O O Si O O Si O O Hf O O O O O Hf O Hf Hf O O O Hf Hf O Hf Hf O O Hf Hf O O O O O O O O O Hf O O Hf Hf O O O O O O O Hf O O O Hf Hf Hf O Hf Hf O O O Hf O O O Hf O O O Hf O Hf O Hf O O La O O La O Th O Th La O La O Th O Th O O O O O O", "tags": "1110101011001110101010100111111101010000011100000000000110011100111100011122121222121121222221111111221212212122121121211121112222122112211121221111111111111111111111", "positions_angstrom": [[1.46, 5.226, 15.552], [7.734, 8.397, 9.385], [10.02, 2.866, 11.639], [5.884, 2.443, 5.316], [9.985, 1.723, 10.532], [0.564, 1.267, 5.231], [0.285, 3.158, 16.433], [8.22, 1.629, 8.116], [8.725, 6.054, 9.293], [2.996, 5.916, 9.993], [4.979, 0.571, 7.082], [3.121, 4.092, 7.499], [6.442, 9.207, 11.754], [0.343, 8.985, 9.588], [1.016, 8.579, 12.166], [8.508, 2.124, 5.076], [10.049, 6.146, 11.615], [9.2, 8.319, 5.693], [1.553, 8.261, 8.81], [8.0, 7.351, 5.087], [5.483, 0.935, 9.694], [5.835, 0.018, 8.334], [7.627, 8.452, 10.989], [1.862, 1.843, 8.593], [3.276, 1.653, 5.447], [4.266, 8.023, 8.786], [8.553, 1.736, 9.718], [3.367, 4.8, 8.914], [6.334, 7.122, 17.76], [2.072, 6.717, 16.023], [8.007, 4.43, 11.387], [1.724, 6.758, 9.403], [7.012, 6.582, 7.364], [8.644, 5.836, 10.916], [3.934, 6.487, 5.986], [2.991, 8.979, 9.097], [9.583, 1.3, 7.313], [5.411, 6.386, 5.292], [4.66, 1.943, 6.266], [0.157, 7.94, 5.044], [6.974, 6.236, 5.763], [0.034, 0.416, 11.323], [3.031, 1.741, 9.688], [8.785, 3.496, 12.474], [1.915, 0.639, 7.502], [9.534, 1.0, 5.709], [1.792, 3.168, 7.631], [2.84, 7.321, 5.127], [8.152, 7.243, 8.324], [7.395, 0.229, 7.928], [2.162, 9.77, 5.241], [4.149, 7.168, 7.428], [7.429, 4.682, 5.445], [3.195, 5.057, 6.211], [1.643, 8.293, 5.624], [4.546, 2.825, 11.616], [4.319, 6.953, 10.033], [9.048, 9.944, 5.442], [7.467, 2.858, 7.358], [7.46, 6.884, 11.455], [4.674, 2.131, 14.146], [4.252, 1.439, 10.692], [4.41, 3.12, 7.355], [1.981, 0.748, 5.856], [4.153, 3.33, 13.153], [0.529, 2.025, 9.398], [5.513, 8.988, 8.616], [4.961, 4.702, 13.65], [7.337, 3.072, 5.75], [9.196, 7.953, 7.296], [1.437, 8.235, 7.221], [0.019, 9.306, 11.154], [8.153, 0.262, 19.647], [3.35, 0.362, 19.516], [2.174, 0.462, 23.528], [0.421, 6.86, 23.952], [5.997, 10.376, 17.876], [2.177, 9.708, 21.944], [6.52, 6.604, 14.944], [5.675, 9.716, 21.94], [9.173, 0.463, 23.526], [5.674, 7.189, 22.141], [9.003, 8.998, 19.754], [5.674, 0.465, 23.525], [8.757, 8.726, 17.802], [7.63, 9.031, 15.479], [5.674, 1.939, 22.135], [7.873, 10.438, 16.872], [7.425, 8.302, 22.424], [7.425, 4.42, 23.897], [5.674, 5.715, 23.529], [0.426, 3.048, 22.426], [3.925, 4.419, 23.901], [3.703, 6.6, 15.957], [0.952, 0.574, 16.791], [2.072, 1.974, 19.503], [2.097, 9.509, 17.165], [3.769, 2.948, 20.214], [6.726, 4.264, 16.468], [0.317, 0.812, 18.742], [0.424, 4.418, 23.897], [9.175, 7.184, 22.131], [4.308, 8.401, 20.23], [7.427, 6.862, 23.951], [3.861, 3.914, 16.533], [7.425, 3.052, 22.423], [2.174, 7.181, 22.138], [7.36, 8.031, 20.28], [3.923, 8.3, 22.428], [9.232, 2.035, 19.565], [7.424, 9.67, 23.899], [0.423, 9.668, 23.895], [7.36, 2.688, 20.234], [2.174, 1.931, 22.136], [3.732, 6.29, 18.992], [0.421, 2.723, 20.379], [3.922, 6.861, 23.956], [7.088, 3.712, 18.401], [9.175, 1.934, 22.136], [1.471, 7.704, 14.897], [8.141, 1.985, 17.721], [0.185, 4.912, 17.535], [3.924, 3.051, 22.426], [5.198, 5.264, 15.584], [6.808, 1.098, 15.468], [3.878, 4.308, 18.683], [2.174, 5.711, 23.53], [5.674, 4.467, 21.942], [3.923, 1.611, 23.952], [3.925, 9.669, 23.901], [7.78, 7.301, 16.432], [7.423, 1.612, 23.95], [9.172, 9.712, 21.941], [5.844, 4.97, 19.312], [5.639, 6.968, 19.593], [9.175, 4.461, 21.94], [0.424, 1.609, 23.955], [1.874, 4.106, 18.591], [2.147, 3.218, 15.603], [1.406, 6.754, 17.532], [9.174, 5.714, 23.523], [9.628, 0.562, 16.002], [0.425, 8.297, 22.423], [2.176, 4.46, 21.945], [5.376, 2.541, 18.255], [8.566, 2.885, 15.422], [4.84, 9.653, 14.254], [9.004, 8.983, 11.581], [4.59, 1.063, 16.469], [2.609, 3.63, 13.633], [2.378, 8.414, 19.093], [9.244, 5.943, 16.619], [5.595, 0.797, 19.886], [5.38, 7.327, 12.957], [9.421, 4.254, 13.741], [2.606, 9.702, 13.561], [9.188, 4.07, 18.664], [1.303, 6.221, 12.966], [4.049, 0.352, 11.871], [6.197, 0.561, 13.286], [3.247, 7.481, 12.972], [2.011, 1.197, 15.102], [0.386, 8.383, 20.175], [2.64, 5.339, 11.423], [7.806, 2.317, 13.062], [2.463, 1.892, 17.461]]}, "structure_after_r2SCAN": {"cell_angstrom": [10.5, 10.5, 29.0], "elements": "O O O O Si O O Si O Si O Si O O O O O Si Si O O Si Si Si O Si O O O Si O O O Si Si O O O Si O Si O O Si O Si O O Si O O O O O Si O O O O O O Si O Si Si O O O Si O O Si O O Hf O O O O O Hf O Hf Hf O O O Hf Hf O Hf Hf O O Hf Hf O O O O O O O O O Hf O O Hf Hf O O O O O O O Hf O O O Hf Hf Hf O Hf Hf O O O Hf O O O Hf O O O Hf O Hf O Hf O O La O O La O Th O Th La O La O Th O Th O O O O O O", "tags": "1110101011001110101010100111111101010000011100000000000110011100111100011122121222121121222221111111221212212122121121211121112222122112211121221111111111111111111111", "positions_angstrom": [[1.269, 5.131, 15.437], [7.671, 8.323, 9.417], [9.937, 2.68, 11.741], [5.884, 2.443, 5.316], [10.002, 1.645, 10.535], [0.564, 1.267, 5.231], [0.069, 3.034, 16.251], [8.22, 1.629, 8.116], [8.782, 6.014, 9.191], [3.03, 5.888, 9.962], [4.979, 0.571, 7.082], [3.121, 4.092, 7.499], [6.292, 8.876, 11.784], [0.238, 8.848, 9.537], [0.912, 8.407, 12.067], [8.508, 2.124, 5.076], [10.119, 5.89, 11.475], [9.2, 8.319, 5.693], [1.519, 8.204, 8.81], [8.0, 7.351, 5.087], [5.5, 0.914, 9.698], [5.835, 0.018, 8.334], [7.57, 8.297, 11.032], [1.862, 1.843, 8.593], [3.276, 1.653, 5.447], [4.248, 8.043, 8.766], [8.582, 1.678, 9.706], [3.41, 4.773, 8.905], [5.996, 6.808, 17.291], [1.792, 6.652, 15.934], [7.984, 4.242, 11.108], [1.738, 6.695, 9.389], [7.012, 6.582, 7.364], [8.702, 5.661, 10.786], [3.934, 6.487, 5.986], [2.944, 8.942, 9.128], [9.583, 1.3, 7.313], [5.411, 6.386, 5.292], [4.66, 1.943, 6.266], [0.157, 7.94, 5.044], [6.974, 6.236, 5.763], [0.088, 0.299, 11.234], [3.053, 1.688, 9.647], [8.571, 3.336, 12.349], [1.915, 0.639, 7.502], [9.534, 1.0, 5.709], [1.792, 3.168, 7.631], [2.84, 7.321, 5.127], [8.152, 7.243, 8.324], [7.395, 0.229, 7.928], [2.162, 9.77, 5.241], [4.149, 7.168, 7.428], [7.429, 4.682, 5.445], [3.195, 5.057, 6.211], [1.643, 8.293, 5.624], [4.458, 2.786, 11.595], [4.344, 6.941, 9.981], [9.048, 9.944, 5.442], [7.467, 2.858, 7.358], [7.57, 6.706, 11.414], [4.549, 1.994, 14.085], [4.249, 1.396, 10.688], [4.41, 3.12, 7.355], [1.981, 0.748, 5.856], [4.045, 3.215, 13.157], [0.559, 2.075, 9.447], [5.49, 8.994, 8.588], [4.79, 4.595, 13.689], [7.337, 3.072, 5.75], [9.196, 7.953, 7.296], [1.437, 8.235, 7.221], [-0.072, 9.198, 11.104], [7.965, 0.011, 19.358], [3.089, 0.147, 19.284], [1.903, 0.208, 23.297], [0.151, 6.606, 23.721], [5.769, 10.103, 17.713], [1.907, 9.454, 21.713], [6.317, 6.505, 14.627], [5.404, 9.462, 21.71], [8.902, 0.209, 23.295], [5.404, 6.935, 21.91], [8.729, 8.724, 19.536], [5.403, 0.211, 23.294], [8.444, 8.466, 17.582], [7.458, 8.958, 15.216], [5.403, 1.685, 21.904], [7.671, 10.289, 16.73], [7.155, 8.048, 22.193], [7.154, 4.166, 23.666], [5.403, 5.461, 23.298], [0.155, 2.794, 22.195], [3.655, 4.165, 23.67], [3.411, 6.624, 15.883], [0.734, 0.48, 16.575], [1.822, 1.791, 19.324], [1.895, 9.412, 16.918], [3.518, 2.722, 20.022], [6.515, 4.164, 16.354], [0.131, 0.624, 18.542], [0.154, 4.164, 23.666], [8.904, 6.93, 21.9], [4.072, 8.209, 19.981], [7.157, 6.608, 23.72], [3.672, 3.909, 16.395], [7.154, 2.798, 22.192], [1.904, 6.927, 21.907], [7.064, 7.783, 20.016], [3.652, 8.046, 22.197], [8.986, 1.829, 19.363], [7.154, 9.416, 23.668], [0.152, 9.414, 23.664], [7.107, 2.42, 20.041], [1.904, 1.677, 21.906], [3.489, 6.112, 18.713], [0.164, 2.548, 20.154], [3.652, 6.607, 23.725], [6.814, 3.506, 18.24], [8.905, 1.68, 21.906], [1.186, 7.579, 14.747], [7.917, 1.802, 17.55], [-0.078, 4.771, 17.388], [3.653, 2.797, 22.195], [5.03, 5.401, 15.669], [6.635, 0.982, 15.39], [3.614, 4.122, 18.501], [1.903, 5.457, 23.299], [5.403, 4.213, 21.712], [3.653, 1.357, 23.721], [3.655, 9.415, 23.67], [7.607, 7.18, 16.089], [7.152, 1.358, 23.719], [8.901, 9.458, 21.71], [5.607, 4.82, 19.126], [5.362, 6.8, 19.232], [8.904, 4.207, 21.709], [0.154, 1.355, 23.724], [1.609, 3.974, 18.41], [1.974, 3.145, 15.501], [1.082, 6.683, 17.411], [8.903, 5.46, 23.293], [9.416, 0.401, 15.842], [0.154, 8.043, 22.192], [1.906, 4.206, 21.714], [5.143, 2.329, 18.093], [8.302, 2.816, 15.296], [4.547, 9.78, 14.446], [8.9, 8.99, 11.576], [4.304, 0.802, 16.292], [2.468, 3.532, 13.534], [2.103, 8.368, 18.916], [9.029, 5.791, 16.364], [5.35, 0.538, 19.68], [5.189, 6.653, 12.489], [9.019, 4.205, 13.615], [2.492, 9.608, 13.474], [8.923, 3.888, 18.462], [1.304, 6.127, 12.92], [4.032, 0.259, 11.813], [6.093, 0.277, 13.311], [3.2, 7.436, 12.963], [1.823, 1.11, 14.934], [0.108, 8.158, 19.961], [2.869, 5.33, 11.424], [7.582, 2.141, 12.878], [2.264, 1.81, 17.298]]}, "run_times": ["melt and quench of 2 cells with the learned potential PET-MAD, 64 runs (166 atoms): 2,621 to 6,286 s each on 4 vCPUs (AMD EPYC, Intel Xeon).", "r²SCAN relaxation, 128 runs (166 atoms): 142 to 2,035 s each on 16 vCPUs (AMD EPYC, Intel Xeon).", "HSE06 single point, 4 runs (166 atoms): 445 to 639 s each on 16 vCPUs (AMD EPYC)."]}